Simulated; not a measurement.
{"formula": "Bi2CuRuO6", "space_group": "P2_1/c", "property": "electric field gradients and quadrupole couplings", "method": {"name": "r²SCAN+U (U = 3 eV on Cu)", "program": "dft", "known_error": "In our tests on 74 crystals, none a known magnet or with a U, 83 quadrupole couplings lay typically 10% from the measured ones, but small ones can be far off, and in four salts with nearly degenerate d orbitals Fe's Mössbauer splittings were mostly 1.6 to 3 times too large."}, "notes": ["The gradients are for atoms at rest. Vzz is the tensor's principal value of largest size. A coupling is the size of eQVzz/h, for the isotope's tabulated quadrupole moment Q (Stone, IAEA, INDC(NDS)-0833, 2021, and for Bi arXiv:2503.19488). A site's number counts its element's sites in the structure's order. The gradients are calculated with harder PAW data than usual, which can change the gradients at elements other than Bi by about a tenth.", "Spin–orbit coupling is left out, which can move the gradients at and beside Bi. In our tests it moved some heavy elements' by next to nothing, and Bi's in Bi₂Se₃ by over half.", "The gradients are those of the magnetic state, whose order, uneven filling of the orbitals or slight distortion can give a site a gradient or an asymmetry that the structure's symmetry forbids. Where it makes a site's atoms differ, the largest is given. An NQR line leaves out the hyperfine field of that order, which would split it.", "The remaining notes are on the crystal's structure and ground state.", "The ground state's two gaps alone don't show whether spin–orbit coupling has inverted the bands.", "With spin–orbit coupling a gap in r²SCAN+U is usually too narrow, unless the bands are inverted, so it needn't be nearer the real one than the gap without.", "The magnetic orders were compared without spin–orbit coupling, which is strong on Ru, and can change which is lowest.", "r²SCAN+U can choose the wrong magnetic order, or give one to a crystal that really has none."], "caution": "Some of these results are doubtful; see the notes after them.", "structure": {"cell": {"a": 5.493, "b": 6.131, "c": 9.166, "beta": 125.37}, "sites": [["Bi", "4e", 0.2412, 0.0633, 0.7486], ["Cu", "2a", 0, 0, 0], ["Ru", "2d", 0.5, 0, 0.5], ["O", "4e", 0.1488, 0.1505, 0.459], ["O", "4e", 0.2921, 0.7181, 0.4395], ["O", "4e", 0.3697, 0.0478, 0.2507]], "relaxed_in": "r²SCAN+U (U = 3 eV on Cu)", "starting_structure": "a calculated one from the Alexandria database"}, "values": {"sites": {"Bi": {"Vzz_1e21_V_per_m2": 6.73, "asymmetry": 0.79, "Vzz_axis": "at 73° to its shortest bond (to O)", "isotope": "209Bi", "quadrupole_coupling_size_MHz": 68.6, "highest_NQR_line_MHz": 10.8}, "Cu": {"Vzz_1e21_V_per_m2": 4.32, "asymmetry": 0.87, "isotope": "63Cu", "quadrupole_coupling_size_MHz": 23.0, "highest_NQR_line_MHz": 12.9}, "Ru": {"Vzz_1e21_V_per_m2": 3.31, "asymmetry": 0.96, "isotope": "101Ru", "quadrupole_coupling_size_MHz": 36.8, "highest_NQR_line_MHz": 9.81}, "O1": {"Vzz_1e21_V_per_m2": 3.3, "asymmetry": 0.64, "isotope": "17O", "quadrupole_coupling_size_MHz": 2.04, "highest_NQR_line_MHz": 0.573}, "O2": {"Vzz_1e21_V_per_m2": 5.13, "asymmetry": 0.28, "isotope": "17O", "quadrupole_coupling_size_MHz": 3.17, "highest_NQR_line_MHz": 0.938}, "O3": {"Vzz_1e21_V_per_m2": -5.39, "asymmetry": 0.41, "isotope": "17O", "quadrupole_coupling_size_MHz": 3.34, "highest_NQR_line_MHz": 0.971}}}, "ground_state": {"method": "r²SCAN+U", "program": "dft", "energy_above_hull_meV_per_atom": 78, "magnetic_order": "antiferromagnetic"}, "notes_on_the_results": {"notes": ["By Löwdin's projections, Bi's p orbital along the axis of Vzz holds 0.53 electrons, and the two across it 0.54 each on average. These counts move charge from anions to cations, so they compare only between sites with like neighbours, and to about 0.03 electron. In our tests an imbalance of under 0.2 electron followed the gradient poorly.", "Where the asymmetry is near 1, Vzz's sign and axis say little.", "The remaining notes are on the crystal's structure and ground state.", "The crystal has moments on Ru, which has no U, and in our tests on such compounds so narrow a gap in r²SCAN+U was typically a seventh of HSE06's."]}, "run_times": {"this_property": ["r²SCAN+U single point with electric field gradients (20 atoms, 144 k-points, spin-polarised, 800 eV cutoff): 2.2 min on 16 vCPUs (AMD EPYC).", "r²SCAN+U single point (20 atoms, 144 k-points, spin-polarised): 87 s on 16 vCPUs (AMD EPYC).", "Together these used 58 vCPU-minutes."]}}